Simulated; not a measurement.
{"material": "amorphous Zr₀.₉Si₀.₁O₂ on monolayer MoS₂", "family": "amorphous insulators on monolayer channels", "design": {"channel": "MoS2", "host": "Zr", "guest": "Si", "share": 0.1, "nitrogen": 0}, "what": "one periodic stack of amorphous Zr₀.₉Si₀.₁O₂ and monolayer MoS₂, with two interfaces", "formula": "Mo12Zr33H8O78S24Si4", "method": "A stack is periodic, with one perfect trigonal prismatic sheet of 12 formula units between the two faces of a film of the insulator. The film was melted and quenched alone by the learned potential PET-MAD, with every mass set to 25 u, and four hydrogens on each face, which extra anions balance (two H₂O in an oxide). Restraints kept it within 21 Å, the anions apart, and each hydrogen on an anion near its face. That potential, with D3's dispersion, laid the sheet on the film and set the stack's height. Then r²SCAN+rVV10 relaxed its atoms for up to about eight steps at Γ, and r²SCAN at one other k-point lined up the sheet and the film's middle by the potentials at their atoms. The insulator's edges are medians over 6 cells of the glass alone, which PET-MAD quenched and r²SCAN relaxed. They are from PBE0 with 1/ε∞ of exact exchange, in one snapshot of PET-MAD's zero-point and 300 K vibrations. The sheet is cut from the 2H crystal, as r²SCAN+rVV10 relaxes that. Its edges are the free sheet's in HSE06, each moved as spin–orbit coupling moves r²SCAN's. The code is our DFT code, but for the crystal, the spin–orbit shifts and the glass's ε∞, which are VASP's.", "check_against_measurements": {"summary": "This method failed its check, against 20 barriers for holes by photoemission on MoS₂ and WS₂ of one or more layers. A change of insulator was 1.31 eV off (root mean square), where 0.5 was allowed and predicting no change gives 1.28. The values were 1.0 eV off, and the worst, one each of TiO₂ and ZnO, 2.5 eV. Three changes of channel on silica were 0.95 eV off, against 0.57. Six conduction edges by internal photoemission were from 0.4 eV too low to 1.4 eV too high. These figures are from before hydrogen was tethered to the anions in the melt. The channel's gap, which the barrier for electrons subtracts, is unchecked, as are the density, the permittivity and the bonds.", "properties": {}}, "caveats": ["The barriers rest on the dipoles of the film's faces, which the potential and the assumed amount of hydrogen set, and the standard errors leave that out. The potential feels no long-range field, and nothing keeps a film unpolarised. So a stack's barriers are for the film's middle, between faces whose own can differ by 2 eV. An insulator that is grown on a sheet may meet it quite differently, and its screening of the sheet's gap isn't included.", "A stack has a gap if r²SCAN gives it over 0.3 eV at its one k-point. The others are averaged in, and the mean is unsound if they are the majority.", "By our own rule, a cell is partly crystallised if its cations' strongest Bragg peak is over half a perfect crystal's. Glassy ones have 0.15 to 0.4 of it, and some lie between.", "The hybrid's gaps of these glasses can miss those of real films by about 2 eV either way. Silica's is 9.9 eV against a measured 8.9 (Afanas'ev and Stesmans, 2000).", "The quick quench leaves defects in some films, such as molecules of water, or silicon with under four anions."], "against_photoemission": "This very pair wasn't compared. In the check's ZrO₂ on monolayer MoS₂, the barrier for holes is 1.51 eV below one group's measured value. In the check's ZrO₂ on multilayer MoS₂, the barrier for holes is 0.23 eV above one group's measured value. Those two groups' measurements conflict by about 1.7 eV, once the calculated change with thickness is allowed for. This design may miss by another amount.", "this_stack": {"electron_barrier_ev": 1.643, "hole_barrier_ev": 1.965, "r2scan_gap_at_one_k_point_ev": 2.141}, "mean_of_all_stacks": {"electron_barrier_ev": 1.782, "hole_barrier_ev": 1.828, "percent_with_a_gap": 100.0}, "partly_crystallised": false, "strongest_bragg_peak_of_the_cations": 0.312, "closest_pair_across_without_hydrogen": {"atoms": "S–O", "angstrom": 3.1}, "hydrogens_on_no_anion": 0, "oxygens_with_two_or_more_hydrogens": 1, "silicons_with_under_four_anions": 0, "quench_ps": 13.8, "structure_from_learned_potential": {"lattice_angstrom": [[11.0, 0.0, 0.0], [-5.5, 9.526, 0.0], [0.0, 0.0, 25.223]], "sites_fractional": [["Mo", 0.1697, 0.6662, 0.0594], ["S", 0.8374, 0.3335, 0.9979], ["S", 0.8372, 0.3336, 0.1212], ["Mo", 0.3379, 0.9999, 0.0594], ["S", 0.0035, 0.6664, 0.9979], ["S", 0.0037, 0.6659, 0.1213], ["Mo", 0.1709, 0.1665, 0.0593], ["S", 0.8388, 0.8338, 0.9978], ["S", 0.8376, 0.8332, 0.1211], ["Mo", 0.3375, 0.4989, 0.0593], ["S", 0.0038, 0.1661, 0.9979], ["S", 0.0045, 0.1668, 0.1211], ["Mo", 0.5044, 0.8341, 0.0588], ["S", 0.1706, 0.5005, 0.9983], ["S", 0.1709, 0.5002, 0.1211], ["Mo", 0.5039, 0.333, 0.0593], ["S", 0.1705, 0.9992, 0.998], ["S", 0.1711, 0.0002, 0.1211], ["Mo", 0.6723, 0.6667, 0.059], ["S", 0.3374, 0.3326, 0.9974], ["S", 0.3372, 0.3321, 0.1206], ["Mo", 0.8381, 0.9997, 0.0595], ["S", 0.5046, 0.6665, 0.9975], ["S", 0.5062, 0.6687, 0.1197], ["Mo", 0.671, 0.167, 0.0595], ["S", 0.3366, 0.8328, 0.9975], ["S", 0.3367, 0.8323, 0.1205], ["Mo", 0.8372, 0.4999, 0.0595], ["S", 0.5045, 0.1667, 0.9978], ["S", 0.5047, 0.1671, 0.1211], ["Mo", 0.0039, 0.8325, 0.0597], ["S", 0.6711, 0.4997, 0.9976], ["S", 0.6703, 0.5, 0.1209], ["Mo", 0.0036, 0.3328, 0.0596], ["S", 0.6721, 0.001, 0.9977], ["S", 0.6712, 0.0004, 0.1208], ["O", 0.5803, 0.0602, 0.758], ["O", 0.7496, 0.622, 0.7857], ["Zr", 0.4907, 0.0346, 0.2977], ["O", 0.8532, 0.7424, 0.371], ["O", 0.8124, 0.2539, 0.5413], ["Zr", 0.4699, 0.2941, 0.553], ["O", 0.0117, 0.1781, 0.509], ["Zr", 0.7086, 0.1858, 0.6165], ["O", 0.7635, 0.8557, 0.5203], ["O", 0.7214, 0.893, 0.793], ["Zr", 0.1447, 0.9417, 0.7091], ["O", 0.2357, 0.5913, 0.7881], ["Zr", 0.499, 0.8724, 0.407], ["O", 0.4135, 0.6693, 0.3792], ["O", 0.458, 0.1849, 0.4773], ["O", 0.4994, 0.4355, 0.6091], ["O", 0.5387, 0.1364, 0.562], ["O", 0.1258, 0.0295, 0.3142], ["Zr", 0.6422, 0.6579, 0.3685], ["O", 0.1952, 0.4422, 0.3489], ["Zr", 0.3665, 0.5168, 0.2953], ["O", 0.9311, 0.2107, 0.313], ["O", 0.2391, 0.1046, 0.4109], ["O", 0.2945, 0.512, 0.588], ["O", 0.5461, 0.3326, 0.7686], ["Zr", 0.6568, 0.2029, 0.4856], ["O", 0.3677, 0.1643, 0.6211], ["O", 0.673, 0.3941, 0.5299], ["Zr", 0.9285, 0.6174, 0.7837], ["Zr", 0.5695, 0.8223, 0.5394], ["Zr", 0.0879, 0.2174, 0.3458], ["O", 0.2602, 0.2808, 0.2901], ["Zr", 0.3343, 0.9701, 0.5919], ["O", 0.2107, 0.9906, 0.5325], ["O", 0.9085, 0.4174, 0.7637], ["Zr", 0.1849, 0.1413, 0.4833], ["O", 0.0681, 0.3133, 0.7449], ["O", 0.7616, 0.9439, 0.6973], ["Zr", 0.7686, 0.0757, 0.7565], ["Si", 0.1346, 0.2564, 0.7015], ["Zr", 0.2438, 0.6749, 0.509], ["O", 0.0763, 0.7362, 0.383], ["O", 0.3592, 0.0765, 0.7243], ["Si", 0.4505, 0.9927, 0.7169], ["Zr", 0.7951, 0.8922, 0.6246], ["Zr", 0.1313, 0.3262, 0.5736], ["O", 0.0649, 0.8196, 0.7692], ["O", 0.3307, 0.0861, 0.2426], ["O", 0.4646, 0.9014, 0.2398], ["O", 0.5852, 0.5271, 0.6963], ["O", 0.7048, 0.0031, 0.5928], ["Si", 0.3116, 0.6668, 0.7339], ["O", 0.831, 0.1701, 0.4285], ["Zr", 0.8292, 0.9849, 0.4548], ["Zr", 0.3284, 0.4847, 0.4277], ["O", 0.6632, 0.4915, 0.3999], ["Zr", 0.8888, 0.4992, 0.5414], ["O", 0.2577, 0.2572, 0.5513], ["O", 0.0755, 0.4555, 0.5315], ["O", 0.0596, 0.2735, 0.6469], ["O", 0.8201, 0.757, 0.6805], ["O", 0.5775, 0.6507, 0.2972], ["Zr", 0.9818, 0.4212, 0.6907], ["Zr", 0.9954, 0.3341, 0.4634], ["O", 0.0945, 0.7022, 0.5454], ["O", 0.1812, 0.8708, 0.6438], ["O", 0.1428, 0.2859, 0.427], ["O", 0.1235, 0.3632, 0.8812], ["Zr", 0.4623, 0.296, 0.6831], ["O", 0.2135, 0.568, 0.6851], ["O", 0.9776, 0.9478, 0.5932], ["O", 0.3394, 0.8285, 0.7304], ["Zr", 0.2028, 0.6547, 0.3648], ["O", 0.3927, 0.3641, 0.4674], ["O", 0.8451, 0.6439, 0.5841], ["O", 0.6642, 0.2187, 0.2865], ["Zr", 0.9958, 0.8244, 0.5377], ["O", 0.8606, 0.414, 0.4639], ["O", 0.0055, 0.9411, 0.4672], ["O", 0.308, 0.8001, 0.4455], ["Si", 0.2819, 0.1457, 0.2934], ["Zr", 0.4284, 0.5563, 0.648], ["O", 0.3037, 0.355, 0.6916], ["O", 0.952, 0.0296, 0.3858], ["O", 0.6696, 0.8279, 0.4126], ["O", 0.6453, 0.3277, 0.658], ["O", 0.5879, 0.7267, 0.6087], ["O", 0.6204, 0.0207, 0.3525], ["O", 0.8777, 0.1982, 0.8234], ["O", 0.611, 0.9804, 0.4785], ["Zr", 0.0567, 0.917, 0.3847], ["Zr", 0.7846, 0.2437, 0.3472], ["Zr", 0.8729, 0.5717, 0.4092], ["O", 0.0989, 0.0968, 0.7099], ["Zr", 0.4749, 0.2852, 0.4061], ["Zr", 0.0576, 0.427, 0.8207], ["O", 0.3649, 0.4874, 0.2185], ["O", 0.8859, 0.4248, 0.6189], ["O", 0.8133, 0.2097, 0.6872], ["Zr", 0.6862, 0.7414, 0.7424], ["O", 0.5007, 0.0174, 0.6555], ["O", 0.3879, 0.828, 0.5594], ["O", 0.9319, 0.4533, 0.3637], ["O", 0.4674, 0.6792, 0.7217], ["O", 0.1636, 0.5353, 0.439], ["O", 0.4354, 0.4485, 0.3687], ["O", 0.9003, 0.6591, 0.4813], ["O", 0.3526, 0.8661, 0.347], ["O", 0.4121, 0.1716, 0.3312], ["O", 0.9358, 0.5902, 0.6993], ["O", 0.4272, 0.6551, 0.4903], ["O", 0.9968, 0.5599, 0.8465], ["O", 0.6336, 0.2387, 0.4049], ["Zr", 0.7722, 0.5547, 0.6544], ["O", 0.2626, 0.6384, 0.2853], ["H", 0.3192, 0.7255, 0.2656], ["H", 0.5166, 0.9139, 0.2077], ["H", 0.2756, 0.047, 0.2108], ["H", 0.4403, 0.5605, 0.1983], ["H", 0.8917, 0.1497, 0.8525], ["H", 0.1653, 0.3889, 0.9156], ["H", 0.6162, 0.4313, 0.7768], ["H", 0.578, 0.2711, 0.7821]]}, "structure_after_r2scan": {"lattice_angstrom": [[11.0, 0.0, 0.0], [-5.5, 9.526, 0.0], [0.0, 0.0, 25.223]], "sites_fractional": [["Mo", 0.1443, 0.6672, 0.0506], ["S", 0.8115, 0.3342, 0.9883], ["S", 0.8114, 0.334, 0.1122], ["Mo", 0.3115, 0.0007, 0.0502], ["S", 0.9779, 0.6673, 0.9885], ["S", 0.9775, 0.6668, 0.1125], ["Mo", 0.1441, 0.167, 0.05], ["S", 0.8118, 0.8341, 0.9884], ["S", 0.8109, 0.8335, 0.1123], ["Mo", 0.3105, 0.5003, 0.0502], ["S", 0.9771, 0.1668, 0.9883], ["S", 0.9781, 0.1674, 0.1122], ["Mo", 0.4777, 0.8343, 0.0502], ["S", 0.144, 0.5014, 0.9885], ["S", 0.1446, 0.5003, 0.1124], ["Mo", 0.4778, 0.3339, 0.05], ["S", 0.1442, 0.9999, 0.9885], ["S", 0.145, 0.001, 0.1123], ["Mo", 0.645, 0.6672, 0.0501], ["S", 0.3109, 0.3338, 0.9882], ["S", 0.3106, 0.333, 0.1117], ["Mo", 0.8112, 0.0004, 0.0505], ["S", 0.4778, 0.6674, 0.9883], ["S", 0.4782, 0.6678, 0.1115], ["Mo", 0.6448, 0.1675, 0.0503], ["S", 0.3107, 0.8337, 0.9884], ["S", 0.3111, 0.8341, 0.1122], ["Mo", 0.8112, 0.5006, 0.0504], ["S", 0.4781, 0.1671, 0.9882], ["S", 0.4783, 0.1678, 0.1121], ["Mo", 0.9777, 0.8335, 0.0506], ["S", 0.645, 0.5007, 0.9882], ["S", 0.644, 0.5003, 0.1122], ["Mo", 0.978, 0.3341, 0.0503], ["S", 0.6448, 0.0008, 0.9884], ["S", 0.6444, 0.0007, 0.1122], ["O", 0.584, 0.0567, 0.7611], ["O", 0.7575, 0.6244, 0.7893], ["Zr", 0.4992, 0.0339, 0.3006], ["O", 0.8631, 0.7444, 0.3731], ["O", 0.8238, 0.2553, 0.5426], ["Zr", 0.4832, 0.2986, 0.5582], ["O", 0.0247, 0.1774, 0.5124], ["Zr", 0.7156, 0.187, 0.621], ["O", 0.7837, 0.8651, 0.5276], ["O", 0.7238, 0.8908, 0.7971], ["Zr", 0.0666, 0.8961, 0.6933], ["O", 0.2478, 0.588, 0.7916], ["Zr", 0.511, 0.8735, 0.4112], ["O", 0.4265, 0.6718, 0.3822], ["O", 0.455, 0.1827, 0.4815], ["O", 0.5253, 0.4514, 0.6093], ["O", 0.5493, 0.1385, 0.5649], ["O", 0.1356, 0.0261, 0.3166], ["Zr", 0.6516, 0.6589, 0.3717], ["O", 0.2057, 0.4458, 0.351], ["Zr", 0.3768, 0.5172, 0.2964], ["O", 0.9415, 0.2121, 0.3177], ["O", 0.2486, 0.1094, 0.412], ["O", 0.3071, 0.5151, 0.5917], ["O", 0.5499, 0.3405, 0.7749], ["Zr", 0.663, 0.2027, 0.4899], ["O", 0.3768, 0.1666, 0.6231], ["O", 0.6832, 0.3921, 0.5306], ["Zr", 0.9388, 0.6232, 0.7859], ["Zr", 0.5786, 0.8223, 0.5415], ["Zr", 0.0996, 0.2195, 0.3497], ["O", 0.2684, 0.2795, 0.293], ["Zr", 0.3473, 0.9714, 0.5979], ["O", 0.2129, 0.987, 0.5377], ["O", 0.9226, 0.4246, 0.7659], ["Zr", 0.2045, 0.138, 0.4875], ["O", 0.0766, 0.3124, 0.7463], ["O", 0.7582, 0.9368, 0.7006], ["Zr", 0.7692, 0.0742, 0.7604], ["Si", 0.1382, 0.2517, 0.7024], ["Zr", 0.2527, 0.6745, 0.5123], ["O", 0.0866, 0.7361, 0.3873], ["O", 0.3728, 0.0865, 0.7266], ["Si", 0.4489, 0.9921, 0.721], ["Zr", 0.7985, 0.898, 0.6279], ["Zr", 0.1457, 0.3294, 0.5763], ["O", 0.0627, 0.8209, 0.7634], ["O", 0.3392, 0.0866, 0.2444], ["O", 0.4697, 0.9039, 0.241], ["O", 0.5944, 0.5302, 0.7003], ["O", 0.714, 0.0082, 0.5955], ["Si", 0.317, 0.6662, 0.7366], ["O", 0.8416, 0.1698, 0.4319], ["Zr", 0.8456, 0.9888, 0.459], ["Zr", 0.3382, 0.4861, 0.43], ["O", 0.6726, 0.4924, 0.4017], ["Zr", 0.897, 0.4972, 0.5443], ["O", 0.2732, 0.2612, 0.554], ["O", 0.0878, 0.4569, 0.535], ["O", 0.0643, 0.2743, 0.6481], ["O", 0.8388, 0.7637, 0.6858], ["O", 0.5856, 0.6513, 0.3006], ["Zr", 0.9898, 0.4231, 0.6928], ["Zr", 0.0044, 0.3333, 0.4675], ["O", 0.0997, 0.7001, 0.5455], ["O", 0.1951, 0.8677, 0.648], ["O", 0.1526, 0.2885, 0.4299], ["O", 0.1312, 0.3505, 0.8805], ["Zr", 0.4579, 0.2779, 0.6914], ["O", 0.211, 0.5698, 0.6889], ["O", 0.9885, 0.9311, 0.6077], ["O", 0.3486, 0.8271, 0.7353], ["Zr", 0.2159, 0.6579, 0.3676], ["O", 0.4052, 0.3703, 0.469], ["O", 0.8533, 0.6405, 0.5876], ["O", 0.6732, 0.2171, 0.2904], ["Zr", 0.9991, 0.821, 0.5412], ["O", 0.8747, 0.4179, 0.4661], ["O", 0.0179, 0.9416, 0.4701], ["O", 0.3204, 0.8009, 0.4485], ["Si", 0.2903, 0.1446, 0.2958], ["Zr", 0.4434, 0.5556, 0.6509], ["O", 0.3087, 0.3487, 0.6911], ["O", 0.9626, 0.0306, 0.389], ["O", 0.6824, 0.8281, 0.4183], ["O", 0.6446, 0.3229, 0.6622], ["O", 0.5989, 0.7319, 0.6119], ["O", 0.6294, 0.0185, 0.3555], ["O", 0.8807, 0.2016, 0.826], ["O", 0.6214, 0.981, 0.4823], ["Zr", 0.0654, 0.9162, 0.3873], ["Zr", 0.793, 0.2418, 0.3512], ["Zr", 0.8823, 0.5725, 0.4124], ["O", 0.0945, 0.0896, 0.7085], ["Zr", 0.4819, 0.2854, 0.4089], ["Zr", 0.0674, 0.4291, 0.8225], ["O", 0.3734, 0.4883, 0.2196], ["O", 0.8856, 0.4193, 0.6216], ["O", 0.8185, 0.2084, 0.6912], ["Zr", 0.6903, 0.7405, 0.7473], ["O", 0.5054, 0.0145, 0.6589], ["O", 0.3987, 0.829, 0.5614], ["O", 0.9349, 0.4508, 0.3661], ["O", 0.4703, 0.6729, 0.7235], ["O", 0.1735, 0.5366, 0.4418], ["O", 0.4425, 0.4469, 0.3704], ["O", 0.9014, 0.6588, 0.4846], ["O", 0.3624, 0.8678, 0.3504], ["O", 0.4219, 0.1716, 0.3331], ["O", 0.9356, 0.5891, 0.7002], ["O", 0.4389, 0.6569, 0.4928], ["O", 0.0113, 0.5668, 0.8484], ["O", 0.6377, 0.235, 0.4095], ["Zr", 0.7672, 0.5453, 0.6564], ["O", 0.2778, 0.6436, 0.288], ["H", 0.3315, 0.7294, 0.2671], ["H", 0.5097, 0.914, 0.2063], ["H", 0.283, 0.044, 0.2133], ["H", 0.4384, 0.5586, 0.1954], ["H", 0.8983, 0.1551, 0.855], ["H", 0.2199, 0.3704, 0.8948], ["H", 0.6214, 0.439, 0.782], ["H", 0.5734, 0.2792, 0.794]]}, "definitions": "The barrier for holes is the channel's valence edge less the insulator's, and that for electrons is the insulator's conduction edge less the channel's. By our own rule, the glass's valence edge passes over one filled level for every 20 anions, which in oxides usually puts it 0.2 to 0.7 eV under the highest, and with nitrogen can put it further. Its conduction edge passes over up to as many empty levels that are spread over fewer than ten atoms.", "run_times": ["r²SCAN and HSE06 on the channel in our DFT code, 2 runs (3 to 12 atoms): 8 to 30 s each on 16 vCPUs (AMD EPYC, Intel Xeon).", "melt, quench and vibrations of the glass with PET-MAD, 6 runs (99 atoms): 1,009 to 1,249 s each on 4 vCPUs (Intel Xeon).", "r²SCAN relaxation of the glass in our DFT code, 6 runs (99 atoms): 98 to 351 s each on 16 vCPUs (AMD EPYC, Intel Xeon).", "levels of the glass in our DFT code, once with HSE06 and twice with dielectric-dependent PBE0, 6 runs (99 atoms): 183 to 368 s each on 16 vCPUs (AMD EPYC).", "melt and quench of the film with PET-MAD, 16 runs (123 atoms): 1,449 to 3,021 s each on 4 vCPUs (AMD EPYC).", "relaxation of the sheet on the film with PET-MAD and D3, 16 runs (159 atoms): 525 to 698 s each on 4 vCPUs (AMD EPYC).", "r²SCAN+rVV10 relaxation of the stack in our DFT code, 16 runs (159 atoms): 65 to 202 s each on 16 vCPUs (AMD EPYC, Intel Xeon)."]}